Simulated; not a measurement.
{"formula": "V(OH)F", "space_group": "P2_12_12_1", "property": "orbital make-up of the electronic states", "method": {"name": "r²SCAN+U (U = 1 eV on V), with Löwdin's projections of the states", "program": "our DFT code", "known_error": "In our tests on eleven compounds of Cr to Ni, VASP's U, which acts on other orbitals than our DFT code's, gave the d states 1 to 9 points more of the valence edge, in one made the lowest empty state another band's, and moved the d states' centre up by up to 0.4 eV and the anion's p down by up to 0.6 in the five where those were compared, while another choice of orbitals often changes a share by 10 to 60% of itself."}, "notes": ["Our DFT code projects the states on free atoms' orbitals, made orthogonal by Löwdin's method, and our own script averages over energy, so counts and shares are approximate.", "A shell's centre is the mean energy of the middle 80% of its filled states, over all its element's atoms, and its marks are the means around their 10% and 90% points. Its count includes its share of the bonds, so a formally empty shell has one too.", "What a shell has below the lowest energy that is counted, as in the 2s bands of N, O and F, is left out, so its count can be short.", "Energies are from the valence-band top, and states are counted down to −12 eV. A shell may have gaps between its marks, so its centre is a mean and needn't be a level. Weight in a distant band can pull a mark far out, and the centre too.", "The U lowers the filled states of the shell that it acts on and raises the empty ones, so these figures depend on its size.", "The shares of the highest filled and the lowest empty state are means over any states that are degenerate with them. Those within 0.3 eV can differ, since a flatter band nearby can outweigh that state.", "The remaining notes are on the crystal's structure and ground state.", "In our tests on oxides, the gap in r²SCAN with a U missed measured ones by 0.5 eV on average, and was about as often too wide as too narrow.", "r²SCAN+U can choose the wrong magnetic order, or give one to a crystal that really has none."], "caution": "Some of these results are doubtful; see the notes after them.", "structure": {"cell": {"a": 4.691, "b": 5.214, "c": 6.239}, "sites": [["V", "4a", 0.2455, 0.0049, 0.1252], ["O", "4a", 0.016, 0.3557, 0.1236], ["H", "4a", 0.1788, 0.4706, 0.1219], ["F", "4a", 0.0012, 0.3375, 0.6255]], "relaxed_in": "r²SCAN+U (U = 1 eV on V)", "starting_structure": "a calculated one from the Open Quantum Materials Database"}, "values": {"filled_shells": {"V 3d": {"electrons_per_atom": 3.5, "centre_eV": -0.76, "lower_mark_eV": -6.1, "upper_mark_eV": 0.0}, "O 2p": {"electrons_per_atom": 5.1, "centre_eV": -5.62, "lower_mark_eV": -8.5, "upper_mark_eV": -4.3}, "H 1s": {"electrons_per_atom": 0.3, "centre_eV": -8.41, "lower_mark_eV": -8.9, "upper_mark_eV": -6.7}, "F 2p": {"electrons_per_atom": 5.7, "centre_eV": -6.96, "lower_mark_eV": -8.1, "upper_mark_eV": -5.9}}, "shares_within_0.3_eV_of_the_valence_band_top_percent": {"V 3d": 92, "O 2p": 4, "F 2p": 3, "the rest": 1}, "shares_within_0.3_eV_of_the_conduction_band_bottom_percent": {"H 1s": 11, "V 3d": 5, "O 2p": 2, "F 2p": 1, "the rest": 81}, "shares_of_the_highest_filled_state_percent": {"V 3d": 90, "O 2p": 7, "F 2p": 3, "the rest": 1}, "shares_of_the_lowest_empty_state_percent": {"H 1s": 11, "V 3d": 4, "O 2p": 1, "the rest": 84}}, "ground_state": {"method": "r²SCAN+U", "program": "our DFT code", "energy_above_hull_meV_per_atom": 32, "magnetic_order": "antiferromagnetic"}, "notes_on_the_results": {"notes": ["The rest of the states lies in shells that aren't named, such as most elements' outer s, or in no orbital, as between the atoms. At the conduction-band bottom it is so large that the named shells are a poor description. Most metals' empty p shells aren't projected on, so their neighbours' counts and shares take in part of that weight."]}, "run_times": {"this_property": ["Our DFT code, r²SCAN+U single point with density of states (32 atoms, 4×4×4 k-mesh, 576-point k-mesh for the density of states, spin-polarised): 2.6 min on 16 vCPUs (Intel Xeon)."]}}